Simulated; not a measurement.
{"series": "one dangling bond's passivants (at H125, a dangling bond on Si, backed by three Si (a centre of the Pb family)) in a stack of SiO₂ on Si(110), by the passivant", "what_changes": "the passivant", "about": "These values are gathered from the members' own records, and the series may have further members that aren't given here. A pair of members is compared in the methods that have both. The methods disagree on it if two put it in opposite orders, each by more than any stated margin, and it's otherwise too close to tell if one is within that margin. Signs are counted likewise. A percentage is null where the mean size is within the margin. Agreement between methods doesn't show that they're right.", "quantities": [{"quantity": "the binding energy against the free atoms or radicals, in eV, with the Fermi level at mid-gap in Si", "methods_and_checks": ["Plane-wave PAW DFT, with waves that fade out about a cutoff of 510 eV and end at 561, the one k-point (¼, ¼, ¼) and 0.01 eV of Gaussian smearing. The meta-GGA r²SCAN and the screened hybrid HSE06 each relaxed all the atoms, at a fixed lattice. The learned potential PET-MAD proposed the forms. Each defect is in its lowest held charge, and a group such as OH is whole unless a note says otherwise. A layer's band edges are calculated apart, in the same functional on a k-mesh, and lined up by the potential at its inner atoms. They are the bulk material's, and lack a thin layer's confinement, though a monolayer's are those of the lone sheet. A crystal's have r²SCAN's shift from spin–orbit coupling, which nothing else has, and a glass's lie in the tails of its bands. Against 10 measured activation energies of H₂'s reaction with dangling bonds and of the H's loss, with zero-point terms, HSE06 was 0.35 eV off on average (16% of their size). That missed our marks, but beat predicting no change between like cases. The others' mean misses were: HISS 0.36 eV (17%), r²SCAN 0.39 eV (18%). At the Si and Ge of a channel, its barriers counted from H₂ in the gas were on average 0.33 eV too low (21%), and its energies to free an H atom 0.48 eV too high (18%). Some of the measured barriers count from H₂ dissolved in the oxide, which could move that first error by 0.1 eV (6%) either way. Those are all in Si, SiGe, SiC or SiO₂, and no other material's, passivant's or step's energy was checked. r²SCAN's anharmonic X–H stretches were on average 2.6% from 12 measured ones, some of them on free surfaces. That failed our check, as it did no better between like cases than predicting no change. Against 10 measured levels of dangling bonds at Si and SiC under SiO₂, HSE06 was 0.58 eV off on average (28% of the gap). That failed our check, as it did no better between like cases than predicting no change. On Si its +1/0 levels were on average 0.31 eV too low (28%), and its 0/−1 levels 0.13 eV too high (12%). On SiC those of a C adatom over a second-layer C, which may not be the measured centre, were 2.01 eV too high (62%). Against 46 measured levels of main-group defects in bulk crystals, placed in the middle of such stacks' channels, HSE06 gave a value for 43, and was 0.13 eV off on average (7% of the gap). That missed our marks, but beat predicting no change between like cases. Against 24 measured levels of transition metals placed likewise, HSE06 was 0.18 eV off on average (13% of the gap). That passed our check. Against 9 measured levels in insulators, which are less surely assigned, HSE06 gave a value for 7, and was 0.54 eV off on average (8% of the insulator's calculated gap), mostly too low. That missed our marks, but beat predicting no change between like cases. Against 36 measured valence offsets at insulators, HSE06 was 0.73 eV off on average (36% of their size), mostly too low. That missed our marks, but beat predicting no change between like cases. HSE06's isotropic hyperfine couplings were a median of 22% from 9 measured ones. That missed our marks, but beat predicting no change between like cases. For SiO₂ on Si(110), the HSE06 barrier for holes from Si into amorphous SiO₂, as a mean over its interfaces, is 0.91 eV (20%) under the median of 4 laboratories' measurements. For SiO₂ on Si(110), the HSE06 barrier for electrons from the valence edge of Si into amorphous SiO₂, as a mean over its interfaces, is 0.33 eV (8%) under the median of 2 laboratories' measurements."], "members": [{"member": "F", "note": "The stack was built round an H atom at this site, so a larger passivant may have less room than one that was there as the insulator grew.", "HSE06": 5.29, "HISS": 5.41, "r²SCAN": 5.48}, {"member": "H", "HSE06": 3.3, "HISS": 3.37, "r²SCAN": 3.33}], "agreement": {"margin": 0.05, "all methods": {"on_each_member's_sign": {"agree": 2, "disagree": 0}, "on_each_pair's_order": {"agree": 1, "disagree": 0}}, "HISS against HSE06": {"on_each_member's_sign": {"agree": 2, "disagree": 0}, "on_each_pair's_order": {"agree": 1, "disagree": 0}, "mean_difference": 0.095, "mean_absolute_difference_as_percent_of_the_mean_size": 2.2, "mean_absolute_difference_in_changes_between_members_as_percent_of_their_mean_size": 2.5}, "r²SCAN against HSE06": {"on_each_member's_sign": {"agree": 2, "disagree": 0}, "on_each_pair's_order": {"agree": 1, "disagree": 0}, "mean_difference": 0.11, "mean_absolute_difference_as_percent_of_the_mean_size": 2.6, "mean_absolute_difference_in_changes_between_members_as_percent_of_their_mean_size": 8.0}}}, {"quantity": "the energy that passivation takes up, in eV, with atoms exchanged with their elements and the Fermi level at mid-gap in Si", "methods_and_checks": ["Plane-wave PAW DFT, with waves that fade out about a cutoff of 510 eV and end at 561, the one k-point (¼, ¼, ¼) and 0.01 eV of Gaussian smearing. The meta-GGA r²SCAN and the screened hybrid HSE06 each relaxed all the atoms, at a fixed lattice. The learned potential PET-MAD proposed the forms. Each defect is in its lowest held charge, and a group such as OH is whole unless a note says otherwise. A layer's band edges are calculated apart, in the same functional on a k-mesh, and lined up by the potential at its inner atoms. They are the bulk material's, and lack a thin layer's confinement, though a monolayer's are those of the lone sheet. A crystal's have r²SCAN's shift from spin–orbit coupling, which nothing else has, and a glass's lie in the tails of its bands. Against 10 measured activation energies of H₂'s reaction with dangling bonds and of the H's loss, with zero-point terms, HSE06 was 0.35 eV off on average (16% of their size). That missed our marks, but beat predicting no change between like cases. The others' mean misses were: HISS 0.36 eV (17%), r²SCAN 0.39 eV (18%). At the Si and Ge of a channel, its barriers counted from H₂ in the gas were on average 0.33 eV too low (21%), and its energies to free an H atom 0.48 eV too high (18%). Some of the measured barriers count from H₂ dissolved in the oxide, which could move that first error by 0.1 eV (6%) either way. Those are all in Si, SiGe, SiC or SiO₂, and no other material's, passivant's or step's energy was checked. r²SCAN's anharmonic X–H stretches were on average 2.6% from 12 measured ones, some of them on free surfaces. That failed our check, as it did no better between like cases than predicting no change. Against 10 measured levels of dangling bonds at Si and SiC under SiO₂, HSE06 was 0.58 eV off on average (28% of the gap). That failed our check, as it did no better between like cases than predicting no change. On Si its +1/0 levels were on average 0.31 eV too low (28%), and its 0/−1 levels 0.13 eV too high (12%). On SiC those of a C adatom over a second-layer C, which may not be the measured centre, were 2.01 eV too high (62%). Against 46 measured levels of main-group defects in bulk crystals, placed in the middle of such stacks' channels, HSE06 gave a value for 43, and was 0.13 eV off on average (7% of the gap). That missed our marks, but beat predicting no change between like cases. Against 24 measured levels of transition metals placed likewise, HSE06 was 0.18 eV off on average (13% of the gap). That passed our check. Against 9 measured levels in insulators, which are less surely assigned, HSE06 gave a value for 7, and was 0.54 eV off on average (8% of the insulator's calculated gap), mostly too low. That missed our marks, but beat predicting no change between like cases. Against 36 measured valence offsets at insulators, HSE06 was 0.73 eV off on average (36% of their size), mostly too low. That missed our marks, but beat predicting no change between like cases. HSE06's isotropic hyperfine couplings were a median of 22% from 9 measured ones. That missed our marks, but beat predicting no change between like cases. For SiO₂ on Si(110), the HSE06 barrier for holes from Si into amorphous SiO₂, as a mean over its interfaces, is 0.91 eV (20%) under the median of 4 laboratories' measurements. For SiO₂ on Si(110), the HSE06 barrier for electrons from the valence edge of Si into amorphous SiO₂, as a mean over its interfaces, is 0.33 eV (8%) under the median of 2 laboratories' measurements."], "members": [{"member": "F", "note": "The stack was built round an H atom at this site, so a larger passivant may have less room than one that was there as the insulator grew.", "HSE06": -4.51, "HISS": -4.76, "r²SCAN": -4.63}, {"member": "H", "HSE06": -1.03, "HISS": -1.11, "r²SCAN": -0.99}], "agreement": {"margin": 0.05, "all methods": {"on_each_member's_sign": {"agree": 2, "disagree": 0}, "on_each_pair's_order": {"agree": 1, "disagree": 0}}, "HISS against HSE06": {"on_each_member's_sign": {"agree": 2, "disagree": 0}, "on_each_pair's_order": {"agree": 1, "disagree": 0}, "mean_difference": -0.165, "mean_absolute_difference_as_percent_of_the_mean_size": 6.0, "mean_absolute_difference_in_changes_between_members_as_percent_of_their_mean_size": 4.9}, "r²SCAN against HSE06": {"on_each_member's_sign": {"agree": 2, "disagree": 0}, "on_each_pair's_order": {"agree": 1, "disagree": 0}, "mean_difference": -0.04, "mean_absolute_difference_as_percent_of_the_mean_size": 2.9, "mean_absolute_difference_in_changes_between_members_as_percent_of_their_mean_size": 4.6}}}]}